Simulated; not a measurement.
{"formula": "Sr2RuO4", "space_group": "I4/mmm", "property": "relaxed structure and ground state", "method": {"name": "r²SCAN+rVV10", "program": "dft", "in_general": "The crystal is relaxed with density functional theory in a plane-wave PAW code, using r²SCAN+rVV10, with spin. That is r²SCAN, a meta-GGA functional, with the nonlocal rVV10 term for dispersion forces. DFT starts from a learned potential's guess (PET-MAD or PET-OMat) where that lies near the starting structure, and from the starting structure too where the guess goes far. A few collinear magnetic orders are tried wherever a moment survives, and the relaxation keeps the starting symmetry unless such an order lowers it. All this is at 0 K, for perfectly ordered crystals, without zero-point energy, spin–orbit coupling or a Hubbard U.", "caveats": ["The ground state's runs didn't search the filling of the open d or f shell, so a state of lower energy, perhaps with a gap, may have been missed."]}, "values": {"volume_Å3_per_atom": 13.56, "density_g_per_cm3": 5.95, "formation_energy_eV_per_atom": -2.414, "cohesive_energy_eV_per_atom": 5.55, "band_gap_eV": 0.0, "magnetic_order": "ferrimagnetic", "net_spin_moment_μB_per_formula_unit": 0.18, "largest_atomic_spin_moment_μB": 1.07}, "structure": {"cell": {"a": 3.874, "c": 12.652}, "sites": [["Sr", "4e", 0, 0, 0.3538], ["Ru", "2a", 0, 0, 0], ["O", "4c", 0, 0.5, 0], ["O", "4e", 0, 0, 0.1621]], "relaxed_in": "r²SCAN+rVV10", "starting_structure": "a measured one from the Crystallography Open Database", "before_relaxation": {"space_group": "I4/mmm", "cell": {"a": 3.871, "c": 12.702}, "sites": [["Sr", "4e", 0, 0, 0.3538], ["Ru", "2a", 0, 0, 0], ["O", "4c", 0, 0.5, 0], ["O", "4e", 0, 0, 0.163]]}}, "measured": ["Measured at an unlisted temperature: a = 3.871 Å and c = 12.702 Å (Miwa et al., Journal of the European Ceramic Society, 2007; COD 1542588). The relaxed volume is 0.2% smaller. In the measured cell, the relaxed fractional coordinates put every atom within 0.02 Å of its measured place."], "notes_on_the_results": {"notes": ["Relaxed Sr₂RuO₄: space group I4/mmm, 7 atoms in the primitive cell, 13.56 Å³ per atom, 5.95 g/cm³", "Neighbours: Sr has 9 O (1 at 2.43, 4 at 2.68 and 4 at 2.75 Å). Ru has 6 O (4 at 1.94 and 2 at 2.05 Å) [RuO₆ octahedron]. O1 has 2 Ru at 1.94 Å (180° apart) and 4 Sr at 2.68 Å. O2 has 1 Ru at 2.05 Å and 5 Sr (1 at 2.43 and 4 at 2.75 Å). The shortest Sr–Ru distance is 3.31 Å, Sr–Sr 3.70 Å and Ru–Ru 3.87 Å.", "Formation energy: −2.414 eV per atom, from fcc Sr (space group Fm-3m, ferromagnetic in r²SCAN+rVV10, unlike the real metal; the moments lower it by about 8 meV per atom), hcp Ru (space group P6_3/mmc) and O₂ molecules.", "Magnetism: undecided, since the lowest states are too close to rank with confidence. One has a net moment of 2.0 μB per formula unit, and the results here are for another, which is ferrimagnetic, with a net moment of 0.18 μB per formula unit (μ₀M = 0.022 T). Spins are opposed in 1/4 of the Ru–Ru pairs at 3.87 Å and in half at 5.48 Å. The pairs that O bridges at over 140° are Ru–O–Ru at 3.87 Å (180°), 1/4 opposed. The moments within atomic spheres, whose radii are about 0.4 of each atom's shortest bond and so grow with it, are Ru 1.07 and −0.89; O1 −0.23 to 0.21; O2 0.05 and −0.02 μB.", "This is the lowest state found from six collinear starts. On the structure relaxed from parallel spins, rougher runs with fewer k-points give the states these energies in meV per Ru, by the share of Ru–Ru pairs that are opposed: parallel, 0; none at 3.88 Å and all at 6.89 Å, +2.7; this order (1/4 at 3.88 Å and 1/4 at 6.89 Å), +8.3; half at 3.88 Å and half at 6.89 Å, +51; all at 3.88 Å and half at 6.89 Å (0.7 μB on Ru), +138. With each relaxed and with the full k-points, this state lies 1.2 meV per Ru below parallel spins. The list leaves out the state without moments, which lies at +195.", "This order strains the crystal by up to 0.5% and shifts atoms by up to 0.02 Å, which is averaged out in the structure above. Before that averaging, half of Ru has 6 O (1 at 1.91, 3 at 1.95 and 2 at 2.06 Å) and half has 6 O at 1.91 to 2.04 Å.", "Band gap (r²SCAN+rVV10): none, so it is a metal. Its electrons could fill whole bands, but these overlap the next by at least 1.34 eV. The density of states at the Fermi level, averaged over about 0.1 eV, is 0.18 per eV per atom. Its spin polarisation is 33%, in favour of the minority spin."]}, "run_times": {"this_calculation": ["r²SCAN+rVV10 single point, 7 runs: from 7 s (7 atoms, 243 k-points, light settings) to 23 s (7 atoms, 8×8×8 k-mesh, spin-polarised, light settings) on 4 vCPUs (Intel Xeon), summing to 89 s.", "r²SCAN+rVV10 single point, 10 runs (spin-polarised): from 6 s (14 atoms, 144 k-points, light settings) to 2.7 min (28 atoms, 400 k-points) on 16 vCPUs, summing to 7.5 min.", "r²SCAN+rVV10 relaxation, 8 runs (spin-polarised): from 26 s (7 atoms, 400 k-points, 7 steps) to 9.3 min (28 atoms, 120 k-points, 12 steps) on 16 vCPUs, summing to 29 min.", "r²SCAN+rVV10 single point with band energies (28 atoms, 400 k-points, bands at 177 k-points, spin-polarised): 5.8 min on 16 vCPUs (Intel Xeon).", "Together these used 12 vCPU-hours."]}}